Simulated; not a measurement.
{"formula": "Bi2MoO6", "space_group": "Pbca", "property": "spin–orbit splittings at the band edges", "method": {"name": "r²SCAN with spin–orbit coupling", "program": "dft", "known_error": "In our tests on 11 semiconductors with no atom heavier than tellurium, r²SCAN's split-off energies were typically 5% under the measured ones (in Carrier and Wei, arXiv:cond-mat/0403409), while its gaps are usually too narrow, and its spin splittings have had only one test against measurement (Sakano et al., arXiv:1205.3005)."}, "notes": ["The bands, and so the gap, were made self-consistent with spin–orbit coupling, with no atom moved.", "The crystal has an inversion, which with time reversal keeps every level twofold, so no band's spins are split.", "Coordinates of k are in the reciprocal axes of the conventional cell.", "The remaining notes are on the crystal's structure and ground state.", "A real form can lie above another if it is made at high pressure or temperature. DFT can also misrank two forms, as r²SCAN puts rutile above anatase, and hcp Co above bcc."], "caution": "The crystal's structure or ground state is in some doubt; see the notes after the results.", "structure": {"cell": {"a": 5.352, "b": 16.7, "c": 5.354}, "sites": [["Bi", "8c", 0.033, 0.1725, 0.4792], ["Mo", "4a", 0, 0, 0], ["O", "8c", 0.0112, 0.61, 0.4302], ["O", "8c", 0.2143, 0.5166, 0.7861], ["O", "8c", 0.2284, 0.7502, 0.7439]], "relaxed_in": "r²SCAN", "starting_structure": "a calculated one from the Materials Project"}, "values": {"r²SCAN_gap_without_the_coupling_eV": 0.48, "r²SCAN_gap_with_the_coupling_eV": 0.5, "valence_top_at": "near k = (0.44, 0, 0.42)", "conduction_bottom_at": "Γ", "valence_spin_splitting_meV": 0, "valence_spin_splitting_coefficient_α_eV_Å": 0, "conduction_spin_splitting_meV": 0, "conduction_spin_splitting_coefficient_α_eV_Å": 0}, "measured": ["Measured on Bi2MoO6 (Pca21): optical gap 2.72 eV (direct transition assumed, diffuse reflectance Tauc plot).", "Measured on Bi2MoO6 (γ, Pca21): optical gap 2.84 eV (powder, direct-gap Kubelka-Munk plot, 16 nm crystallites, diffuse reflectance)."], "ground_state": {"method": "r²SCAN", "program": "dft", "energy_above_hull_meV_per_atom": 57, "magnetic_order": "none"}, "notes_on_the_results": {"notes": ["Without the coupling, neither edge is a threefold level that lies clear of the other bands, so no split-off energy is given.", "The remaining notes are on the crystal's structure and ground state.", "The crystal lies 57 meV per atom above another structure of this formula, a measured one (COD 9011351) in space group Pca2_1.", "The ground state's band edges weren't searched for again with spin–orbit coupling, so its gap with that may be too wide.", "In r²SCAN, a gap as narrow as this crystal's is often half the real one, or less."]}, "run_times": {"this_property": ["r²SCAN+SOC single point with band energies (36 atoms, 32 k-points, with a search for the band edges over many further k-points): 39 s on 16 vCPUs (AMD EPYC)."]}}